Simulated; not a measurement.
{"formula": "Cs2NaScH6", "space_group": "Fm-3m", "property": "effective masses", "method": {"name": "r²SCAN without spin–orbit coupling or phonons, as the bare bands' conductivity masses, averaged over each edge's carriers at 300 K", "program": "The DFT code and BoltzTraP2 26.3.1", "known_error": "In our tests against HSE06 with spin–orbit coupling, r²SCAN's mean masses were 8% off for the electrons of 12 semiconductors and 13% off for the holes of nine, which were mostly too light."}, "notes": ["The distance to the next band is the least at one k-point, among the states within 0.1 eV of the edge.", "Coordinates of k are in the reciprocal axes of the conventional cell.", "The remaining notes are on the crystal's structure and ground state.", "The gap in r²SCAN is typically 20 to 30% too narrow, by our tests."], "values": {"electron_mass_mₑ": 1.1, "electron_density_of_states_mass_mₑ": 2.2, "effective_density_of_conduction_states_at_300_K_per_cm3": 8.1e+19, "conduction_bottom_at": "X", "distance_to_the_next_conduction_band_eV": 0.33, "hole_mass_mₑ": 2.9, "hole_density_of_states_mass_mₑ": 11, "effective_density_of_valence_states_at_300_K_per_cm3": 9.3e+20, "valence_top_at": "near k = (1, 0.18, 0.18)", "distance_to_the_next_valence_band_eV": 0.0}, "structure": {"cell": {"a": 9.003}, "sites": [["Cs", "8c", 0.25, 0.25, 0.25], ["Na", "4a", 0, 0, 0], ["Sc", "4b", 0.5, 0.5, 0.5], ["H", "24e", 0.2756, 0, 0]], "relaxed_in": "r²SCAN", "starting_structure": "a calculated one from the Open Quantum Materials Database"}, "ground_state": {"method": "r²SCAN", "program": "dft", "energy_above_hull_meV_per_atom": 21, "magnetic_order": "none"}, "notes_on_the_results": {"notes": ["The valence band comes within 0.02 eV of its top at X too."]}, "run_times": {"this_property": ["r²SCAN single point with band energies, 4 runs (10 atoms, 4×4×4 k-mesh): from 7 s (bands at 20 k-points) to 9 s (bands at 89 k-points) on 4 vCPUs (Intel Xeon), summing to 31 s.", "r²SCAN single point with band energies, 2 runs (10 atoms, 4×4×4 k-mesh, bands at 320 k-points): 5 to 6 s each on 16 vCPUs.", "BoltzTraP2, band interpolation and Boltzmann transport (10 atoms, 6 bands, 163 irreducible k-points): 4 s on 4 vCPUs (AMD EPYC).", "Together these used 5.3 vCPU-minutes."]}}